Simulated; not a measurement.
{"material": "amorphous SiO₂/largely crystalline HfO₂ with an oxide layer of Ta", "family": "dipole layers between amorphous silica and largely crystalline hafnia", "design": {"dopant": "Ta", "codopant": null, "share": 50}, "added_cations_1e14_per_cm2": {"Ta": 7.26}, "method": "Learned potentials made this structure. NEP89 quenched the two films, and PET-MAD relaxed them, and then, with every mass set to 25 u, melted the middle of the stack at 5000 K, held it at 3200 K for 4.5 ps, cooled it to 1400 K in 9 ps and then to 100 K, and relaxed it. r²SCAN at 500 eV (PAW, Γ point, dipole correction) then relaxed it for up to 12 steps, towards 0.12 eV/Å. Atoms tagged 0 stayed where the potentials put them, and those tagged 2 moved as one body. The undoped stacks' and crystalline oxides' values were calculated beforehand in the DFT code, with the same PAW files. A threshold shift is the vacuum step of a blank, which is the same stack with a layer of HfO₂, less this stack's.", "check_against_measurements": "This method missed its check: for six elements, differences between mean shifts were 0.32 V off, where 0.25 was allowed and predicting no change gives 0.44. That supports a large change's direction, and not its size. The other quantities are unchecked.", "limits": "There is no silicon channel, gate metal or fixed charge, and the layer was put at the interface by hand. The potentials have no explicit long-range electrostatics. PET-MAD's energies favour large dipoles more than r²SCAN's do, so it probably exaggerates differences between layers. The slab's free faces can set its gap. The melt's height is fixed by an assumed volume for each oxide, which the added thickness mostly repeats.", "note": "This is one small glass. Its step scatters from glass to glass by 0.6 to 1.2 V, depending on the layer, so only the mean of many is a prediction. A state's shares are as the DFT code divides it among the atoms, and another division would give other shares.", "zero_of_the_shifts": "The blank only adds HfO₂ to HfO₂, which should shift nothing, yet its vacuum step lies 0.26 ± 0.05 V from that of the stack with no layer, for an unknown cause. So the zero of these shifts is unsure by about that much, and those from the blank were mostly more negative than the measured ones. This layer's mean shift is negative from the blank and positive from the stack with no layer, so the calculation doesn't show which way it moves a threshold.", "threshold_shift_of_all_cells_V": {"mean": -0.119, "standard_error": 0.067, "cells": 127, "mean_from_the_stack_with_no_layer": 0.142}, "r2SCAN": {"vacuum_step_hafnia_less_silica_eV": -1.025, "slab_gap_eV": 3.748, "highest_filled_state_shares": {"O": 0.97, "Si": 0.0, "Hf": 0.02, "Ta": 0.02}, "lowest_empty_state_shares": {"O": 0.34, "Si": 0.0, "Hf": 0.04, "Ta": 0.62}, "threshold_shift_V": -0.146, "largest_force_left_eV_per_angstrom": 0.698, "dopants": {"Ta": {"effective_coordination_number": 5.2, "oxygen_bond_angstrom": 1.955, "share_of_its_oxygens_on_Si": 0.16, "share_of_its_oxygens_on_Hf": 0.58}}, "Si_O_Si_bridges": 45, "oxygens_on_one_Si": 6, "O_O_bonds": 0}, "structure_from_the_learned_potentials": {"cell_angstrom": [10.5, 10.5, 30.0], "elements": "O O O O O Si Si O O O O O O O Si O O Si O O O Si Si Si Si O O Si O O O Si O Si O O O O O O O Si O O O Si O Si O O Si Si O O Si O Si O O Si Si O O O Si O Si O O Si O Si Hf Hf Hf Hf Hf O O O O Hf O O Hf O Hf Hf Hf O O O O Hf O Hf O O O O O O O O O O O O O O O Hf Hf O Hf O Hf O O O Hf O Hf O O O O Hf O Hf O Hf Hf Hf O O O O O O O O O Hf O O Ta O O O Ta O O O O O O Ta O Ta O Ta O O O O O O Ta Ta O Ta", "tags": "1110111100111110000111101000101100000110110110000100000100101100011000012121212121222121221112221112222122112112122122121111221111112122122122111111111111111111111111111111", "positions_angstrom": [[0.866, 9.468, 12.254], [2.67, 8.123, 10.914], [2.212, 4.833, 10.169], [6.349, 4.383, 5.902], [6.932, 8.939, 9.476], [1.678, 8.062, 12.222], [1.563, 5.256, 11.595], [1.163, 0.152, 20.317], [3.03, 7.819, 6.254], [0.044, 4.913, 8.633], [10.456, 0.291, 10.105], [5.067, 3.272, 13.004], [7.876, 9.911, 11.821], [5.41, 5.827, 11.753], [0.45, 0.439, 11.646], [4.617, 9.996, 6.423], [5.6, 1.878, 5.908], [1.66, 4.864, 8.689], [2.139, 3.711, 7.657], [0.869, 6.718, 11.818], [7.944, 4.974, 11.309], [5.625, 2.156, 11.952], [2.513, 9.006, 9.557], [7.954, 4.515, 6.166], [6.82, 6.102, 11.001], [3.749, 8.804, 8.603], [10.024, 2.492, 7.588], [2.183, 3.877, 6.036], [5.94, 2.684, 10.436], [4.959, 3.397, 7.982], [9.731, 1.016, 12.533], [9.189, 3.965, 11.502], [3.728, 3.622, 5.606], [8.817, 10.15, 6.303], [9.662, 0.844, 5.571], [1.021, 2.878, 5.44], [1.15, 9.013, 8.601], [4.388, 1.083, 11.888], [6.517, 6.379, 9.423], [2.187, 6.271, 8.094], [0.242, 4.352, 11.693], [3.069, 1.26, 10.936], [5.723, 0.973, 8.381], [9.393, 8.501, 10.054], [2.67, 10.479, 10.104], [6.803, 7.678, 8.453], [1.872, 5.429, 5.627], [10.202, 9.527, 9.085], [5.679, 7.827, 7.284], [1.69, 1.526, 11.769], [5.149, 3.364, 6.354], [10.038, 2.383, 5.96], [9.385, 9.998, 7.804], [8.171, 4.303, 7.782], [5.798, 0.552, 6.799], [3.548, 2.257, 9.755], [9.48, 3.697, 8.53], [8.848, 3.365, 5.42], [7.037, 1.684, 12.505], [4.233, 8.568, 7.089], [7.938, 8.734, 10.758], [9.177, 3.161, 10.058], [7.244, 10.468, 6.419], [8.555, 5.945, 5.65], [9.135, 7.288, 6.369], [2.846, 5.037, 12.533], [5.057, 2.292, 9.128], [8.223, 7.359, 7.728], [0.26, 7.228, 6.547], [1.817, 6.752, 6.582], [8.934, 8.699, 5.568], [8.184, 0.606, 12.854], [0.957, 1.367, 24.144], [4.916, 4.956, 20.497], [3.552, 3.117, 23.059], [10.253, 8.319, 20.291], [8.8, 6.617, 23.035], [4.195, 3.104, 20.971], [2.435, 4.866, 22.763], [6.603, 1.92, 19.655], [7.68, 4.868, 22.751], [4.787, 1.092, 17.185], [4.923, 3.121, 24.532], [7.365, 10.111, 24.569], [6.217, 1.365, 24.155], [3.693, 10.027, 20.86], [3.553, 6.619, 23.056], [7.71, 3.288, 18.395], [8.798, 10.117, 23.034], [2.109, 3.114, 24.58], [9.1, 4.814, 18.84], [0.997, 6.543, 19.936], [3.218, 7.346, 16.809], [6.217, 4.867, 24.152], [10.167, 3.116, 24.51], [0.961, 4.864, 24.145], [5.474, 10.181, 18.583], [8.04, 0.356, 14.43], [3.583, 2.586, 16.553], [4.962, 1.373, 22.573], [4.962, 8.367, 22.572], [7.366, 6.617, 24.566], [2.108, 6.617, 24.572], [6.324, 10.0, 20.881], [7.681, 8.366, 22.748], [10.209, 1.37, 22.554], [3.531, 1.312, 19.021], [9.112, 3.141, 20.928], [10.21, 8.371, 22.556], [6.694, 1.951, 17.055], [7.142, 5.369, 17.284], [6.219, 8.364, 24.15], [7.578, 6.376, 19.215], [7.365, 3.118, 24.568], [0.961, 8.368, 24.143], [3.752, 6.652, 20.907], [3.55, 10.12, 23.055], [4.921, 10.12, 24.527], [6.646, 4.496, 19.592], [2.106, 10.118, 24.576], [8.473, 0.934, 16.235], [9.028, 6.653, 20.888], [4.93, 1.245, 20.515], [6.026, 7.724, 18.534], [10.168, 6.618, 24.51], [4.921, 6.618, 24.532], [1.03, 2.126, 18.163], [5.159, 8.341, 20.45], [3.534, 8.337, 19.043], [2.592, 6.445, 18.645], [1.738, 5.132, 17.171], [10.294, 4.882, 20.474], [8.798, 3.118, 23.036], [0.06, 1.844, 20.115], [2.434, 1.369, 22.76], [10.21, 4.865, 22.558], [6.324, 6.685, 20.766], [2.436, 8.371, 22.762], [4.96, 4.872, 22.572], [5.271, 10.069, 16.021], [10.165, 10.123, 24.509], [7.681, 1.366, 22.757], [9.043, 9.976, 20.654], [7.568, 0.114, 19.365], [3.143, 10.092, 17.266], [3.628, 5.518, 14.902], [9.853, 8.66, 17.007], [7.493, 7.445, 11.606], [9.055, 7.825, 18.704], [0.653, 7.582, 16.18], [4.786, 8.612, 17.164], [0.797, 5.344, 14.535], [8.776, 5.408, 15.037], [8.097, 9.933, 17.568], [0.957, 2.955, 15.379], [9.031, 3.433, 13.076], [3.833, 5.01, 18.837], [1.882, 3.211, 16.953], [10.179, 10.317, 16.229], [7.208, 6.358, 15.717], [2.26, 7.742, 13.729], [4.637, 5.05, 13.322], [5.712, 7.536, 15.929], [1.134, 3.472, 20.344], [8.965, 1.665, 18.715], [0.846, 8.939, 18.577], [8.456, 7.799, 16.015], [8.969, 2.935, 16.076], [2.55, 10.092, 19.112], [2.042, 6.559, 15.246], [6.231, 5.528, 14.29], [9.853, 3.973, 14.702]]}, "structure_after_r2SCAN": {"cell_angstrom": [10.5, 10.5, 30.0], "elements": "O O O O O Si Si O O O O O O O Si O O Si O O O Si Si Si Si O O Si O O O Si O Si O O O O O O O Si O O O Si O Si O O Si Si O O Si O Si O O Si Si O O O Si O Si O O Si O Si Hf Hf Hf Hf Hf O O O O Hf O O Hf O Hf Hf Hf O O O O Hf O Hf O O O O O O O O O O O O O O O Hf Hf O Hf O Hf O O O Hf O Hf O O O O Hf O Hf O Hf Hf Hf O O O O O O O O O Hf O O Ta O O O Ta O O O O O O Ta O Ta O Ta O O O O O O Ta Ta O Ta", "tags": "1110111100111110000111101000101100000110110110000100000100101100011000012121212121222121221112221112222122112112122122121111221111112122122122111111111111111111111111111111", "positions_angstrom": [[0.846, 9.382, 12.156], [2.577, 7.88, 10.774], [2.025, 4.701, 10.218], [6.349, 4.383, 5.902], [6.957, 8.902, 9.522], [1.655, 7.973, 12.122], [1.518, 5.136, 11.695], [1.257, 0.425, 19.991], [3.03, 7.819, 6.254], [0.044, 4.913, 8.633], [10.466, 0.299, 10.069], [5.302, 3.196, 13.1], [8.016, 9.672, 11.998], [5.33, 5.682, 11.569], [0.473, 0.391, 11.609], [4.617, 9.996, 6.423], [5.6, 1.878, 5.908], [1.66, 4.864, 8.689], [2.139, 3.711, 7.657], [0.822, 6.603, 11.865], [7.905, 4.877, 11.134], [5.648, 2.153, 11.899], [2.5, 8.926, 9.547], [7.954, 4.515, 6.166], [6.767, 6.005, 10.9], [3.749, 8.804, 8.603], [10.024, 2.492, 7.588], [2.183, 3.877, 6.036], [5.766, 2.819, 10.41], [4.959, 3.397, 7.982], [9.755, 0.985, 12.476], [9.097, 3.868, 11.508], [3.728, 3.622, 5.606], [8.817, 10.15, 6.303], [9.662, 0.844, 5.571], [1.021, 2.878, 5.44], [1.15, 9.013, 8.601], [4.372, 1.142, 11.88], [6.485, 6.341, 9.337], [2.187, 6.271, 8.094], [0.14, 4.275, 12.063], [3.06, 1.197, 10.929], [5.723, 0.973, 8.381], [9.424, 8.465, 10.045], [2.71, 10.281, 10.33], [6.803, 7.678, 8.453], [1.872, 5.429, 5.627], [10.202, 9.527, 9.085], [5.679, 7.827, 7.284], [1.682, 1.501, 11.738], [5.149, 3.364, 6.354], [10.038, 2.383, 5.96], [9.385, 9.998, 7.804], [8.171, 4.303, 7.782], [5.798, 0.552, 6.799], [3.465, 2.065, 9.623], [9.48, 3.697, 8.53], [8.848, 3.365, 5.42], [7.078, 1.482, 12.029], [4.233, 8.568, 7.089], [7.978, 8.629, 10.794], [9.296, 3.124, 10.065], [7.244, 10.468, 6.419], [8.555, 5.945, 5.65], [9.135, 7.288, 6.369], [2.858, 4.818, 12.516], [4.993, 2.27, 9.103], [8.223, 7.359, 7.728], [0.26, 7.228, 6.547], [1.817, 6.752, 6.582], [8.934, 8.699, 5.568], [8.2, 0.586, 12.747], [1.074, 1.821, 23.63], [5.121, 5.401, 19.998], [3.669, 3.572, 22.546], [10.411, 8.802, 19.798], [8.917, 7.072, 22.522], [4.316, 3.567, 20.46], [2.552, 5.32, 22.25], [6.785, 2.36, 19.17], [7.798, 5.322, 22.238], [4.964, 1.455, 16.575], [5.04, 3.576, 24.019], [7.482, 10.566, 24.056], [6.334, 1.82, 23.642], [3.827, 10.562, 20.338], [3.67, 7.073, 22.543], [7.871, 3.746, 17.837], [8.915, 10.571, 22.521], [2.226, 3.569, 24.067], [9.254, 5.271, 18.342], [1.102, 7.001, 19.502], [3.357, 7.645, 16.487], [6.334, 5.321, 23.639], [10.284, 3.571, 23.997], [1.078, 5.319, 23.632], [5.663, 10.55, 17.978], [7.945, 0.689, 14.314], [3.604, 2.866, 15.976], [5.079, 1.828, 22.06], [5.08, 8.822, 22.059], [7.483, 7.072, 24.053], [2.225, 7.072, 24.059], [6.441, 10.444, 20.343], [7.798, 8.821, 22.235], [10.326, 1.825, 22.041], [3.819, 1.774, 18.449], [9.235, 3.554, 20.44], [10.327, 8.825, 22.042], [6.838, 2.304, 16.608], [7.31, 5.766, 16.821], [6.336, 8.819, 23.637], [7.717, 6.821, 18.764], [7.482, 3.573, 24.055], [1.078, 8.822, 23.63], [3.836, 7.081, 20.354], [3.667, 10.575, 22.542], [5.038, 10.575, 24.014], [6.847, 4.932, 19.136], [2.224, 10.572, 24.063], [8.809, 1.37, 15.905], [9.145, 7.086, 20.396], [5.093, 1.741, 20.013], [6.115, 8.122, 18.058], [10.285, 7.073, 23.997], [5.038, 7.073, 24.019], [1.397, 1.857, 17.803], [5.247, 8.821, 19.926], [3.575, 8.879, 18.601], [2.8, 6.862, 18.344], [1.883, 5.269, 16.945], [10.417, 5.287, 19.954], [8.916, 3.572, 22.522], [0.118, 2.129, 19.728], [2.551, 1.824, 22.247], [10.327, 5.32, 22.044], [6.425, 7.15, 20.294], [2.554, 8.825, 22.249], [5.077, 5.326, 22.059], [5.346, 10.382, 15.445], [10.282, 10.577, 23.996], [7.798, 1.821, 22.244], [9.159, 10.493, 20.169], [7.678, 0.557, 18.85], [3.279, 10.476, 16.744], [3.769, 5.615, 14.773], [9.996, 9.013, 16.531], [7.47, 7.307, 11.551], [9.171, 8.276, 18.255], [0.761, 7.727, 15.96], [4.885, 9.008, 16.68], [0.934, 5.478, 14.354], [8.87, 5.757, 14.42], [8.353, 10.348, 17.098], [0.863, 3.078, 15.206], [8.749, 3.326, 13.016], [4.119, 5.479, 18.324], [1.959, 3.325, 16.678], [10.381, 10.609, 15.629], [7.318, 6.714, 15.249], [2.395, 7.762, 13.557], [4.698, 4.98, 13.239], [5.82, 7.871, 15.455], [1.195, 3.812, 19.641], [9.146, 2.1, 18.193], [0.903, 9.456, 18.057], [8.594, 8.142, 15.537], [8.992, 3.498, 15.882], [2.615, 10.681, 18.581], [2.167, 6.649, 15.118], [6.292, 5.671, 14.004], [9.885, 4.253, 14.327]]}, "run_times": ["melt and quench of 2 cells with the learned potential PET-MAD, 64 runs (172 atoms): 2,169 to 5,211 s each on 4 vCPUs (AMD EPYC, Intel Xeon).", "r²SCAN relaxation, 128 runs (172 atoms): 123 to 933 s each on 16 vCPUs (AMD EPYC, Intel Xeon).", "HSE06 single point, 4 runs (172 atoms): 501 to 856 s each on 16 vCPUs (AMD EPYC, Intel Xeon)."]}